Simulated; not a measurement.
{"formula": "TiS2", "space_group": "P-3m1", "property": "thermal expansion", "method": {"name": "the quasi-harmonic approximation to first order (Grüneisen's relation), by finite displacements in r²SCAN+rVV10", "program": "The DFT code for the forces and stresses, with our own scripts for the phonons and their sums", "known_error": "In our test of r²SCAN+rVV10 on four simple layered crystals, none of them a halide, a metal or a magnet, the mean coefficient was up to 15% from the measured one, and an axis's up to a third."}, "notes": ["The phonons are frozen waves at the 13 distinct wavevectors of a superlattice 13.6 Å across, in supercells of up to 12 atoms, with the crystal pulled and pushed by up to 0.8%. The modes that bend and part the layers lie in a small part of the zone, so our own scripts interpolate the force constants to a dense mesh, leaving out the long-range field of any polar mode.", "The modes and the stiffness are kept as at 0 K, so above 300 K a real crystal's coefficient usually rises further than these do.", "The full quasi-harmonic approximation, which lets the crystal soften as it swells, is no surer than the first order. Here the full approximation takes each frequency as a straight line in the strain. In our test on seven cubic crystals, a fifth to a third of its rise over the first-order value came from that simplification.", "The listed modes are at the volume of 0 K, and their Grüneisen parameters are for pressure from all sides. A single mode's is less sure than a group's, above all at a low frequency.", "Left out are defects, melting and other changes of phase, and any anharmonicity beyond the modes' shift with strain.", "A mean coefficient is over the directions, and at one temperature unless a range is named. The bulk moduli are Reuss's bound. Those at 0 and 300 K are the static lattice's at those temperatures' volumes, so they have only the softening that comes from swelling. The modes are grouped by frequency, and their Grüneisen parameters are weighted by heat capacity. Those, the thermal pressures and any compliances are at the volume of 0 K with zero-point motion, and the mean coefficient is the thermal pressure over three times the modulus there.", "Wavevectors q are in the reciprocal axes of the conventional cell."], "caution": "Some of these results are doubtful; see the notes after them.", "values": {"mean_linear_expansion_at_300_K_1e-6_per_K": 21, "expansion_by_axis_at_300_K_1e-6_per_K": {"a": 17.1, "b": 17.1, "c": 28}, "thermal_pressure_by_axis_at_300_K_MPa_per_K": {"a": 3.4, "b": 3.4, "c": 1.4}, "compliances_at_0_K_per_TPa": {"S11 + S12": 5.69, "S13": -1.53, "S33": 27.3}, "mean_linear_expansion_by_temperature_1e-6_per_K": {"100 K": 14.9, "200 K": 19.4, "300 K": 21, "400 K": 21, "500 K": 21, "700 K": null, "1000 K": null, "1300 K": null}, "mean_linear_expansion_from_300_to_1000_K_1e-6_per_K": null, "fully_quasi_harmonic_expansion_at_300_K_1e-6_per_K": 26, "electrons_part_of_expansion_1e-6_per_K": -0.3, "mean_gruneisen_parameter_at_300_K": 1.0, "mean_frequency_by_third_of_the_modes_cm-1": {"lowest": 122, "middle": 244, "highest": 334}, "gruneisen_parameter_by_third_of_the_modes": {"lowest": 2.0, "middle": 0.6, "highest": 0.4}, "part_of_mean_expansion_by_third_of_the_modes_1e-6_per_K": {"lowest": 14.7, "middle": 3.8, "highest": 2.6}, "thermal_pressure_at_300_K_MPa_per_K": 1.9, "zero_point_swelling_percent_of_volume": 0.75, "volume_at_300_K_Å3_per_atom": 19.69, "density_at_300_K_g_per_cm3": 3.15, "static_bulk_modulus_GPa": 32, "bulk_modulus_at_0_K_GPa": 31, "bulk_modulus_at_300_K_GPa": 27, "heat_capacity_at_constant_pressure_at_300_K_J_per_K_mol_atoms": 22.7, "specific_heat_at_300_K_J_per_g_K": 0.608, "calculated_wavevectors": [{"at": "Γ", "modes_as_cm-1_and_gruneisen_parameter": [[144, 2.1], [144, 2.1], [249, 0.37], [249, 0.37], [340, 0.58], [376, 0.48]]}, {"at": "q = (0, 0, 1/4)", "modes_as_cm-1_and_gruneisen_parameter": [[26, 5.3], [26, 5.3], [47, 7.1], [147, 2.1], [147, 2.1], [247, 0.31], [247, 0.31], [335, 0.42], [392, 0.44]]}, {"at": "A", "modes_as_cm-1_and_gruneisen_parameter": [[37, 6.0], [37, 6.0], [67, 7.2], [151, 2.1], [151, 2.1], [246, 0.24], [246, 0.24], [331, 0.25], [401, 0.51]]}, {"at": "q = (1/4, 0, 0)", "modes_as_cm-1_and_gruneisen_parameter": [[74, 2.1], [88, 2.0], [160, 1.2], [169, 0.6], [246, 0.43], [268, 0.43], [319, 0.35], [329, 0.54], [372, 0.24]]}, {"at": "q = (1/4, 0, 1/4)", "modes_as_cm-1_and_gruneisen_parameter": [[79, 2.8], [89, 2.2], [164, 1.3], [168, 0.5], [244, 0.35], [269, 0.49], [317, 0.29], [325, 0.44], [376, 0.36]]}, {"at": "q = (1/4, 0, 1/2)", "modes_as_cm-1_and_gruneisen_parameter": [[81, 3.2], [90, 2.3], [163, 0.2], [164, 1.3], [246, 0.42], [270, 0.55], [319, 0.28], [330, 0.43], [363, 0.37]]}, {"at": "q = (0, 1/4, 1/4)", "modes_as_cm-1_and_gruneisen_parameter": [[74, 2.4], [89, 2.0], [160, 1.2], [165, 0.3], [248, 0.49], [268, 0.47], [322, 0.36], [337, 0.56], [357, 0.2]]}, {"at": "M", "modes_as_cm-1_and_gruneisen_parameter": [[52, 13.0], [101, 2.9], [190, 0.39], [212, 1.03], [241, 0.41], [282, 0.57], [287, 0.46], [334, 0.26], [380, 0.39]]}, {"at": "q = (1/2, 0, 1/4)", "modes_as_cm-1_and_gruneisen_parameter": [[50, 14.0], [99, 2.6], [188, 0.29], [207, 0.84], [243, 0.47], [281, 0.53], [287, 0.52], [336, 0.33], [375, 0.35]]}, {"at": "L", "modes_as_cm-1_and_gruneisen_parameter": [[50, 14.0], [97, 2.3], [186, 0.17], [202, 0.59], [244, 0.52], [282, 0.55], [288, 0.5], [337, 0.38], [370, 0.28]]}, {"at": "q = (1/4, 1/4, 0)", "modes_as_cm-1_and_gruneisen_parameter": [[97, 2.9], [167, 0.4], [220, 0.6], [245, 0.8], [254, 0.53], [270, 0.63], [316, 0.51], [324, 0.31], [355, 0.42]]}, {"at": "q = (1/4, 1/4, 1/4)", "modes_as_cm-1_and_gruneisen_parameter": [[95, 2.7], [169, 0.6], [218, 0.52], [244, 0.75], [253, 0.48], [270, 0.62], [319, 0.56], [324, 0.34], [351, 0.4]]}, {"at": "q = (1/4, 1/4, 1/2)", "modes_as_cm-1_and_gruneisen_parameter": [[94, 2.6], [171, 0.7], [215, 0.41], [243, 0.73], [252, 0.44], [270, 0.64], [322, 0.6], [325, 0.35], [348, 0.37]]}]}, "measured": ["The measured bulk modulus is 45.9 GPa, by x-ray diffraction under pressure (from the paper “High Pressure X-ray Diffraction Study of Titanium Disulfide”).", "The measured heat capacity is 22.45 J/(K·mol of atoms), at 298.15 K, by adiabatic calorimetry (Beyer, Journal of Chemical and Engineering Data, 1983).", "Measured: bulk modulus 45.9 GPa.", "Measured: density 3.22 g/cm³ (hexagonal).", "Measured: density 3.28 g/cm³.", "Measured: heat capacity 67.9 J/(mol K) (298.15 K).", "Measured: heat capacity 67.91 J/(mol K) (A (low-temperature solid), 298 K).", "Measured: linear thermal expansion coefficient 9.6 10⁻⁶/K (C6 (CdI2 type), along a, 298 K, near-stoichiometric, slightly Ti-rich).", "Measured: linear thermal expansion coefficient 19.4 10⁻⁶/K (C6, along c, 298 K, Ti1+xS2, x near 0).", "Measured: linear thermal expansion coefficient 19.4 10⁻⁶/K (C6 (CdI2 type), along c, 298 K, near-stoichiometric, slightly Ti-rich).", "Measured: linear thermal expansion coefficient 9.6 10⁻⁶/K (C6, along a, 298 K, Ti1+xS2, x near 0).", "Measured: volume 18.96 Å³/atom (diffraction)."], "structure": {"cell": {"a": 3.411, "c": 5.74}, "sites": [["Ti", "1a", 0, 0, 0], ["S", "2d", "1/3", "2/3", 0.2448]], "relaxed_in": "r²SCAN+rVV10", "starting_structure": "a measured one from the Crystallography Open Database"}, "ground_state": {"method": "r²SCAN+rVV10", "program": "dft", "energy_above_hull_meV_per_atom": 0, "magnetic_order": "none"}, "notes_on_the_results": {"notes": ["As a check, a set that samples the zone more coarsely (the 6 distinct wavevectors of a superlattice 10.2 Å across, in supercells of up to 18 atoms) gives a mean coefficient of 21.3 × 10⁻⁶/K and a mean Grüneisen parameter of 1.02. Along an axis the two sets' coefficients differ by up to 1.2 × 10⁻⁶/K.", "By 700 K its length along an axis has changed by over 1.7%, beyond which this first-order theory isn't trusted. At face value, and if the crystal stays solid, its mean coefficients in 10⁻⁶/K are 21.3 at 700 K, 21.1 at 1000 K, 20.8 at 1300 K and an average of 21.2 from 300 to 1000 K, none of which is counted as a result.", "In the coarser set of wavevectors, the Grüneisen parameters of the groups of modes differ by up to 0.06, and their mean frequencies by up to 4%.", "No mode at these wavevectors has a negative Grüneisen parameter.", "In DFT the crystal has no imaginary mode at the wavevectors that were calculated for these numbers, at the volume that it has at rest. The electrons are smeared by 0.25 eV, which can hide an instability that comes from states near the Fermi level. The crystal is stable throughout the zone in the learned potentials PET-OMAD and PET-MAD, on structures that the potentials relaxed and DFT didn't.", "A separate calculation of its harmonic spectrum, by frozen waves, found no imaginary mode at its own wavevectors.", "The remaining notes are on the crystal's structure and ground state.", "In r²SCAN+rVV10, a gap as narrow as this crystal's is often half the real one, or less."]}, "run_times": {"this_property": ["The learned potential PET-OMAD, relaxation, and quasi-harmonic phonons in supercells (3-atom unit cell): 43 s on 4 vCPUs (AMD EPYC).", "The learned potential PET-MAD, relaxation, and quasi-harmonic phonons in supercells (3-atom unit cell): 57 s on 4 vCPUs (AMD EPYC).", "The learned potential PET-OMat, relaxation (3 atoms): 9 s on 4 vCPUs (AMD EPYC).", "r²SCAN+rVV10 single point, 72 runs: from 9 s (3 atoms, 480 k-points) to 65 s (6 atoms, 280 k-points) on 4 vCPUs (Intel Xeon), summing to 39 min.", "r²SCAN+rVV10 single point, 160 runs: from 6 s (9 atoms, 144 k-points) to 54 s (12 atoms, 108 k-points) on 16 vCPUs (Intel Xeon), summing to 47 min.", "Together these used 15 vCPU-hours."]}}